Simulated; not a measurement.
{"formula": "C12H18CuN4O4", "space_group": "P2_1", "property": "band gap", "method": {"name": "HSE06, without phonons or spin–orbit coupling", "program": "dft", "known_error": "In our tests on nine magnetic oxides of copper, HSE06's gap was always wider than the measured one, by 1.4 eV on average."}, "notes": ["Excitations within a partly filled d shell can absorb light far below this gap.", "Coordinates of k are in the reciprocal axes of the conventional cell.", "The remaining notes are on the crystal's structure and ground state.", "r²SCAN binds monovalent Cu in oxides too weakly against divalent Cu and the metal, by about 0.1 eV for each Cu atom in our test against measurement. So it makes Cu₂O unstable against CuO and Cu, though the real one is stable.", "r²SCAN+rVV10 can choose the wrong magnetic order, or give one to a crystal that really has none."], "caution": "The crystal's structure or ground state is in some doubt; see the notes after the results.", "values": {"band_gap_eV": 3.36, "gap_type": "indirect", "valence_top_at": "Γ", "conduction_bottom_at": "zone-boundary point k = (0.5, 0.5, −0.5)", "least_direct_gap_eV": 3.41, "least_direct_gap_at": "Γ", "sizes_of_the_largest_moments_within_atomic_spheres_μB": {"Cu": 0.69}}, "structure": {"cell": {"a": 6.645, "b": 10.286, "c": 9.846, "beta": 102.84}, "sites": [["N", "2a", 0.0068, 0, 0.4155], ["N", "2a", 0.0692, 0.6258, 0.8509], ["N", "2a", 0.219, 0.9644, 0.0923], ["N", "2a", 0.2991, 0.8599, 0.3332], ["H", "2a", -0.0062, 0.0742, 0.4819], ["H", "2a", 0.0497, 0.3226, 0.4865], ["H", "2a", 0.0477, 0.7239, 0.8584], ["H", "2a", 0.1131, 0.6478, 0.0697], ["H", "2a", 0.173, 0.9086, 0.5965], ["H", "2a", 0.1935, 0.3994, 0.7439], ["H", "2a", 0.2562, 0.5213, 0.0188], ["H", "2a", 0.2407, 0.6924, 0.7114], ["H", "2a", 0.2256, 0.0916, 0.8076], ["H", "2a", 0.3023, 0.5203, 0.3686], ["H", "2a", 0.3197, 0.4752, 0.6247], ["H", "2a", 0.191, 0.4326, 0.2463], ["H", "2a", 0.2904, 0.2041, 0.0371], ["H", "2a", 0.3555, 0.2775, 0.3608], ["H", "2a", 0.387, 0.5976, 0.8469], ["H", "2a", 0.4146, 0.1585, 0.6297], ["H", "2a", 0.446, 0.8774, 0.9087], ["H", "2a", 0.5111, 0.1689, 0.4272], ["Cu", "2a", 0.1721, 0.0259, 0.2677], ["C", "2a", 0.0558, 0.9714, 0.9874], ["C", "2a", 0.0794, 0.8809, 0.4944], ["C", "2a", 0.1061, 0.5699, 0.9928], ["C", "2a", 0.1968, 0.487, 0.6816], ["C", "2a", 0.2135, 0.7963, 0.4222], ["C", "2a", 0.2367, 0.6059, 0.775], ["C", "2a", 0.3401, 0.1683, 0.8313], ["C", "2a", 0.3662, 0.8649, 0.1079], ["C", "2a", 0.3756, 0.2314, 0.9596], ["C", "2a", 0.4066, 0.8039, 0.2403], ["C", "2a", 0.4484, 0.2042, 0.7311], ["C", "2a", 0.4758, 0.8289, 0.009], ["O", "2a", 0.0234, 0.9049, 0.8774], ["O", "2a", 0.2338, 0.6773, 0.4537], ["O", "2a", 0.3144, 0.4375, 0.3235], ["O", "2a", 0.3736, 0.1824, 0.3691]], "relaxed_in": "r²SCAN+rVV10", "starting_structure": "a measured one from the Crystallography Open Database"}, "ground_state": {"method": "r²SCAN+rVV10", "program": "dft", "energy_above_hull_meV_per_atom": 167, "band_gap_eV": 1.62, "magnetic_order": "antiferromagnetic", "kind_of_order_is_decided_in_this_method": false}, "notes_on_the_results": {"notes": ["The remaining notes are on the crystal's structure and ground state.", "The magnetic order is undecided, since the lowest states are too close to rank with confidence.", "The gap depends on the order: in r²SCAN+rVV10 and on the same k-points, another state, with a net moment of 1.0 μB per formula unit, has a gap that is 0.11 eV narrower."]}, "run_times": {"this_property": ["HSE06 single point with band energies (78 atoms, 12 k-points, bands at 7 k-points, spin-polarised): 1.7 min on 32 vCPUs (AMD EPYC)."]}}